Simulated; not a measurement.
{"formula": "AgCrGeSe3", "space_group": "Cmcm", "property": "relaxed structure and formation energy", "method": {"name": "r²SCAN", "program": "dft", "known_error": "On compounds other than oxides and halides in our tests, it missed measured formation enthalpies by 0.06 eV per atom and volumes by 1.6% on average. Its competing phases and elements may have used any of our builds. Put on one zero, their energies agreed within 0.13 meV per atom in nine of ten, but about one magnetic run in fifty ended in another state."}, "notes": ["A learned potential took the relaxation's first steps, and DFT finished it. No distortion of lower symmetry was looked for, except any that an order of spins or orbitals brings, so the crystal may be unstable against one.", "The hull is built from a list of measured and predicted phases of these elements, in the same method. Most of those were relaxed by a learned potential and then loosely by DFT, which in a few left the potential's cell as it was.", "In our tests the cohesive energies of 22 transition metals missed by 0.4 eV per atom on average, and a compound carries its elements' errors in proportion.", "A label such as Se1 counts that element's sites, in the structure's order.", "Our list of phases has no other structure of this formula, so none was compared.", "r²SCAN can choose the wrong magnetic order, or give one to a crystal that really has none."], "caution": "Some of these results are doubtful; see the notes after them.", "values": {"formation_energy_eV_per_atom": -0.406, "energy_above_hull_meV_per_atom": 75, "cohesive_energy_eV_per_atom": 3.38, "band_gap_eV": 0.82, "gap_is_direct": false, "least_direct_gap_eV": 0.97, "density_g_per_cm3": 5.91, "volume_Å3_per_atom": 21.97, "magnetic_order": "antiferromagnetic", "kind_of_order_is_decided_in_this_method": true, "net_moment_μB_per_formula_unit": 0.0, "dimensions_of_bonding": 3, "is_polar": false, "nearest_neighbours_Å": {"Ag–Se": 2.53, "Cr–Se": 2.53, "Ge–Se": 2.55}, "neighbours": {"Ag": "2 Se at 2.53 Å (141° apart) and 2 Ge at 2.81 Å [AgSe₂Ge₂, with angles of 82, 105 and 141°; 2 more Se at 3.65 Å]", "Cr": "6 Se (4 at 2.53 and 2 at 2.60 Å) [CrSe₆ octahedron, angles 85 to 95°]", "Ge": "4 Se (2 at 2.55 and 2 at 2.77 Å) and 2 Ag at 2.81 Å [GeSe₄, all to one side, with angles of 81, 93 and 155°]", "Se1": "2 Ge at 2.55 Å and 2 Cr at 2.60 Å", "Se2": "1 Ag at 2.53 Å, 2 Cr at 2.53 Å and 1 Ge at 2.77 Å"}, "shortest_distances_of_other_pairs_Å": {"Ag–Ag": 3.69, "Cr–Cr": 3.69, "Ge–Ge": 3.69, "Cr–Ge": 3.91}, "lowest_mixture_of_other_formulas": [{"formula": "CrGeSe3", "space_group": "R-3", "share_of_atoms": 0.833, "formation_energy_eV_per_atom": -0.577, "structure_is_by_analogy": true}, {"formula": "Ag", "share_of_atoms": 0.167}], "energy_above_that_mixture_meV_per_atom": 75}, "structure": {"cell": {"a": 3.688, "b": 14.066, "c": 10.163}, "sites": [["Ag", "4c", 0, 0.3165, 0.25], ["Cr", "4a", 0, 0, 0], ["Ge", "4c", 0, 0.666, 0.25], ["Se", "4c", 0, 0.0408, 0.25], ["Se", "8f", 0, 0.3772, 0.0157]], "relaxed_in": "r²SCAN", "before_relaxation": {"source": "a calculated one from the Open Quantum Materials Database", "space_group": "Cmcm", "cell": {"a": 3.72, "b": 14.291, "c": 10.156}, "sites": [["Ag", "4c", 0, 0.3161, 0.25], ["Cr", "4a", 0, 0, 0], ["Ge", "4c", 0, 0.6672, 0.25], ["Se", "4c", 0, 0.0418, 0.25], ["Se", "8f", 0, 0.38, 0.0154]]}}, "notes_on_the_results": {"notes": ["Through its 6 Se, Cr shares edges with 2 Cr and 4 Ge, and corners with 2 Cr (Cr–Se–Cr 155°). Through its 4 Se, Ge shares edges with 4 Cr, and corners with 2 Ge (Ge–Se–Ge 93°). That count leaves out Ag.", "The formation energy is relative to fcc Ag, antiferromagnetic bcc Cr, diamond Ge and trigonal Se.", "The band gap is indirect, from a point near k = (0.09, 0.63, 0.33) to the zone-boundary point k = (0.5, 0.5, 0). The least direct gap lies at a point near k = (0, 0.76, 0.43). Here k is in the reciprocal axes of the conventional cell.", "Without a U, the gap in r²SCAN of a compound with moments on an open d shell can be several times too narrow."]}, "run_times": {"relaxation_and_ground_state": ["The learned potential PET-OMat, first guess at the structure, which DFT may not use (12 atoms): 9 s on 4 vCPUs (AMD EPYC).", "r²SCAN single point, 5 runs (12 atoms): from 10 s (80 k-points, light settings) to 26 s (80 k-points, spin-polarised, light settings) on 4 vCPUs (AMD EPYC), summing to 91 s.", "r²SCAN single point, 11 runs (spin-polarised): from 13 s (12 atoms, 192 k-points) to 69 s (48 atoms, 36 k-points, light settings) on 16 vCPUs (AMD EPYC), summing to 3.8 min.", "r²SCAN relaxation (12 atoms, 80 k-points, spin-polarised, 7 steps): 24 s on 16 vCPUs (AMD EPYC).", "r²SCAN single point with band energies, 4 runs (12 atoms, 160 k-points, spin-polarised): from 16 s (bands at 10 k-points) to 31 s (bands at 141 k-points) on 16 vCPUs (AMD EPYC), summing to 94 s.", "Together these used 99 vCPU-minutes."]}}